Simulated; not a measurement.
{"formula": "Zr6IrSn2", "space_group": "P-62m", "property": "optical response and colour of a metal", "method": {"name": "r²SCAN", "program": "dft", "known_error": "In our tests on 21 metals, its reflectance near 633 nm missed the measured one by 4 percentage points in the median, but by 19 to 28 in copper, TiN and AuAl₂, and in an earlier test by 38 in VN."}, "notes": ["The spectrum is that of independent particles, without local fields or spin–orbit coupling. The free electrons' damping isn't calculated, but taken as 0.1 eV. The transitions between bands are smeared by 0.1 eV, and their lifetimes, which would smooth peaks and dips, are left out.", "A reflectance is a flat surface's at normal incidence, and the colour is that of its mirror reflection in daylight. They and ε are means over polarisations. The film is free-standing and has that mean ε, and the sunlight is AM1.5G. The sphere is far smaller than the wavelength, and a value for a range is a mean over photon energy.", "The lowest plasmon is taken as the first energy at which ε₁ rises through zero with an ε₂ under 2, or under 5 if that zero is sharp. The strongest peak of energy loss can lie far higher. Over 8 eV ε₁ often grazes zero, so the plasmon can be many eV wide, and another zero could have counted. Its energy hasn't been tested against measurement."], "values": {"unscreened_plasma_energy_of_free_electrons_eV": 3.73, "least_unscreened_plasma_energy_over_polarisations_eV": 2.4, "polarisation_of_plasmon_and_onset": "along c", "lowest_plasmon_eV": 16.46, "interband_onset_eV": null, "reflectance_percent": {"450 nm": 47, "550 nm": 49, "633 nm": 54, "650 nm": 55}, "permittivity_at_633_nm": {"ε1": -0.4, "ε2": 20}, "interband_ε2": {"0.5 eV": 45, "0.75 eV": 33, "1 eV": 27, "1.25 eV": 26, "1.5 eV": 25, "2 eV": 18, "3 eV": 13, "5 eV": 10}, "plasmonic_quality_−ε1/ε2_at_633_nm": 0.02, "colour_CIELAB": {"L*": 76, "a*": 2, "b*": 3, "C*": 3}, "sunlight_absorbed_by_an_opaque_piece_percent": 45, "daylight_through_a_10_nm_film_percent": 27, "width_of_hyperbolic_range_eV": 0.0, "absorption_of_a_small_sphere_in_water_um2_per_um3": {"400 to 700 nm": 16, "700 to 1350 nm": 5.1}, "mean_interband_ε2_from_800_to_2500_nm": 30}, "structure": {"cell": {"a": 8.024, "c": 3.556}, "sites": [["Zr", "3f", 0.3989, 0, 0], ["Zr", "3g", 0.7496, 0, 0.5], ["Ir", "1a", 0, 0, 0], ["Sn", "2d", "1/3", "2/3", 0.5]], "relaxed_in": "r²SCAN", "starting_structure": "a calculated one from the Alexandria database"}, "ground_state": {"method": "r²SCAN", "program": "dft", "energy_above_hull_meV_per_atom": 4, "magnetic_order": "none"}, "notes_on_the_results": {"notes": ["The free electrons' plasma energy is 3.73 eV (2.4 across c and 5.5 along c). The plasmon is given for light polarised along c, where the crystal conducts best. That polarisation's ε₁ first rises through zero at 3.04 eV, but with an ε₂ of 8.7 that is too damped to count as a plasmon. The lowest zero that is sharp, or has little loss, is the plasmon at 16.46 eV.", "For light polarised along c, the ε₂ of the transitions between bands is already over 1 at 0.3 eV, the lowest energy that is looked at, so no onset is given. A clear window, in which it stays under 1 just above the plasmon, is looked for only where the plasmon lies under 5 eV.", "At 633 nm, by axis, ε is 2.2 + 20i across c and −5.7 + 18i along c. Depending on the polarisation, it reflects 52% across c and 59% along c, a contrast of 7 points.", "The absorption of a small sphere of it in water has no strong, clear peak between 0.5 and 5 eV, but rises to 53 μm² per μm³ by 5 eV. The sphere's plasmon needs ε₁ near −3.5 and a small ε₂.", "From 0.82 eV to 3.03 eV, ε₁ is negative for one polarisation and positive for another, and that is the widest of several such stretches. But to count as hyperbolic it has to be larger in size than ε₂ in both, and no such range is 0.05 eV wide. Within that stretch it comes nearest at 1.08 eV, where ε is 11 + 27i across c and −18 + 31i along c."]}, "run_times": {"this_property": ["r²SCAN single point with independent-particle optics (9 atoms, 432 k-points, 154 bands, k·p interpolation between the k-points): 2.2 min on 4 vCPUs (AMD EPYC)."]}}